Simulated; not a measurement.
{"formula": "(NH4)2CrO4", "space_group": "C2/m", "property": "orbital make-up of the electronic states", "method": {"name": "r²SCAN+rVV10, with Löwdin's projections of the states", "program": "our DFT code", "known_error": "In our tests on 61 crystals, our DFT code and VASP agreed within 0.05 eV on a centre and 1 point on a share nine times in ten, but another choice of orbitals often changes a share by 10 to 60% of itself, and typically moves a centre by 0.1 eV, or by 0.3 for an early metal's d and 0.7 for a metal's p."}, "notes": ["Our DFT code projects the states on free atoms' orbitals, made orthogonal by Löwdin's method, and our own script averages over energy, so counts and shares are approximate.", "A shell's centre is the mean energy of the middle 80% of its filled states, over all its element's atoms, and its marks are the means around their 10% and 90% points. Its count includes its share of the bonds, so a formally empty shell has one too.", "What a shell has below the lowest energy that is counted, as in the 2s bands of N, O and F, is left out, so its count can be short.", "Energies are from the valence-band top, and states are counted down to −12 eV. A shell may have gaps between its marks, so its centre is a mean and needn't be a level. Weight in a distant band can pull a mark far out, and the centre too.", "The shares of the highest filled and the lowest empty state are means over any states that are degenerate with them. Those within 0.3 eV can differ, since a flatter band nearby can outweigh that state.", "The rest of the states lies in shells that aren't named, such as most elements' outer s, or in no orbital, as between the atoms. Most metals' empty p shells aren't projected on, so their neighbours' counts and shares take in part of that weight.", "The remaining notes are on the crystal's structure and ground state.", "In a chromate or an alkali metal's vanadate, the gap in r²SCAN+rVV10 can be too wide, as four were by 15 to 23% in our tests."], "values": {"filled_shells": {"N 2p": {"electrons_per_atom": 4.2, "centre_eV": -6.82, "lower_mark_eV": -7.2, "upper_mark_eV": -4.5}, "H 1s": {"electrons_per_atom": 0.4, "centre_eV": -6.87, "lower_mark_eV": -7.2, "upper_mark_eV": -6.3}, "Cr 3d": {"electrons_per_atom": 3.9, "centre_eV": -3.22, "lower_mark_eV": -3.8, "upper_mark_eV": -3.0}, "O 2p": {"electrons_per_atom": 4.8, "centre_eV": -1.7, "lower_mark_eV": -3.5, "upper_mark_eV": -0.2}}, "shares_within_0.3_eV_of_the_valence_band_top_percent": {"O 2p": 97, "N 2p": 2, "the rest": 1}, "shares_within_0.3_eV_of_the_conduction_band_bottom_percent": {"Cr 3d": 54, "O 2p": 37, "H 1s": 3, "N 2p": 1, "the rest": 5}, "shares_of_the_highest_filled_state_percent": {"O 2p": 99, "the rest": 1}, "shares_of_the_lowest_empty_state_percent": {"Cr 3d": 54, "O 2p": 32, "H 1s": 6, "the rest": 7}}, "structure": {"cell": {"a": 12.106, "b": 6.208, "c": 7.483, "beta": 115.29}, "sites": [["N", "4i", 0.0031, 0, 0.2484], ["N", "4i", 0.3322, 0, 0.2646], ["H", "4i", 0.0718, 0, 0.7184], ["H", "4i", 0.0823, 0, 0.3793], ["H", "4i", 0.3555, 0, 0.4152], ["H", "4i", 0.4119, 0, 0.2461], ["H", "8j", -0.0009, 0.1342, 0.1657], ["H", "8j", 0.221, 0.368, 0.8027], ["Cr", "4i", 0.3342, 0, 0.7886], ["O", "4i", 0.1888, 0, 0.6296], ["O", "4i", 0.4222, 0, 0.6714], ["O", "8j", 0.1383, 0.2845, 0.0733]], "relaxed_in": "r²SCAN+rVV10", "starting_structure": "a measured one from the Crystallography Open Database"}, "ground_state": {"method": "r²SCAN+rVV10", "program": "our DFT code", "energy_above_hull_meV_per_atom": 95, "magnetic_order": "none"}, "run_times": {"this_property": ["Our DFT code, r²SCAN+rVV10 single point with density of states (30 atoms, 100 k-points, 800-point k-mesh for the density of states): 39 s on 16 vCPUs (Intel Xeon)."]}}